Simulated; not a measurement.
{"formula": "BP", "space_group": "F-43m", "property": "point defect", "of": {"defect": "P vacancy"}, "method": {"name": "DD-RSH-CAM supercell at one k-point, with the atoms relaxed from where r²SCAN left them after a search in PBEsol, and corrected for its size, with r²SCAN's changes of energy in a larger supercell of 128 atoms", "program": "VASP 6.6.1, with our DFT code for the band gap and the permittivities, our DFT code for the step to the valence-band top, our DFT code for the search for higher spins, and pydefect 0.10.1 for the correction", "known_error": "Seven anion vacancies' levels were 0.2 eV from measured ones on average; those tests had no larger supercell and no relaxation in the hybrid. Any check of this hybrid's levels against measurement, here or in the notes, used r²SCAN's step from the supercell's highest filled level to the valence-band top. None was repeated with the hybrid's own step, which is used here. That step is calculated in our DFT code, and is taken to be the same in VASP."}, "notes": ["The remaining notes are on the crystal's structure and ground state.", "The gap in r²SCAN is typically 20 to 30% too narrow, by our tests."], "caution": "Some of these results are doubtful; see the notes after them.", "structure": {"cell": {"a": 4.537}, "sites": [["B", "4a", 0, 0, 0], ["P", "4c", 0.25, 0.25, 0.25]], "relaxed_in": "r²SCAN", "starting_structure": "a measured one from the Crystallography Open Database"}, "values": {"host_band_gap_eV": 1.95, "stable_charges": null, "transition_levels": [{"charges": "+1/-1", "above_valence_band_eV": null, "below_conduction_band_eV": null}, {"charges": "-1/-2", "above_valence_band_eV": 1.36, "below_conduction_band_eV": 0.59}]}, "ground_state": {"method": "r²SCAN", "program": "our DFT code", "energy_above_hull_meV_per_atom": 0, "magnetic_order": "none"}, "notes_on_the_results": {"notes": ["Charges from +3 to −3 were calculated, in a supercell of 54 atoms whose images lie 9.6 Å apart. There, at one mean-value k-point, away from Γ, VASP relaxed 21 defect structures with PBEsol, and then, with r²SCAN, the best at each charge that the defect held. A relaxation stops, often at its first step in the second functional, once it is predicted to gain under 4 meV more in the first or 8 meV in the second, and that gain is counted. One that runs out of steps may have up to 50 meV left. The size correction (after Kumagai and Oba) uses a static permittivity of 8.8.", "VASP then relaxed the perfect cell and five of the defect's structures in DD-RSH-CAM, on the same lattice. The perfect cell's atoms hardly moved. The valence-band top is the perfect cell's highest level, moved by DD-RSH-CAM's own step from its k-point to the true top, and the gap of 2.0 eV is DD-RSH-CAM's by our DFT code. The step from the perfect cell's highest filled level to the valence-band top is 0.37 eV, by two DD-RSH-CAM runs in our DFT code on r²SCAN's structures: the perfect supercell at its one k-point, and the crystal's own cell on a k-mesh. Having only one k-point shifts that level, usually downwards through the exact exchange, and counting the step from it cancels that error. DD-RSH-CAM's share of exact exchange falls from 100% at short range to 11% at long range, which is the inverse of the crystal's electronic permittivity, and is half way between at 0.3 Å.", "With r²SCAN, VASP also relaxed the states that are stable or nearly so in a larger supercell, of 128 atoms whose images lie 12.8 Å apart, and corrected them likewise. That changed their energies by 0.00 eV at +1, +0.14 eV at 0, +0.35 eV at −1, +0.34 eV at −2 and +0.38 eV at −3. DD-RSH-CAM wasn't run in that cell, and its energies at those charges are given the same changes. A still larger cell might move a level by up to as much again, either way.", "The level (−1/−2) lies 1.36 eV above the valence-band top and 0.59 eV below the conduction-band bottom.", "At a charge of +1, its 4 nearest B (at first 1.96 Å away) move about 0.2 Å outwards. At a charge of −1, one B atom nearby moves 2.4 Å, into the empty site, and then has 3 B at 1.74 to 1.77 Å. At a charge of −2, with one unpaired electron and 37% of the atoms' spin on one P, one B atom nearby moves 2.3 Å, into the empty site, and then has 3 B at 1.75 Å.", "Where a closed shell's last filled and first empty orbitals lay close in energy and were at least partly localised, our DFT code relaxed it in r²SCAN both without spin and as a triplet, in the first supercell. For the charge of −1, where they lay 0.62 eV apart, the triplet lies 0.23 eV higher than the closed shell. Our DFT code then ran DD-RSH-CAM on both spins, each held at its own structure in r²SCAN. In DD-RSH-CAM the triplet at −1 is 0.21 eV higher than the closed shell. At the closed shell's structure instead, the triplet lies 0.28 eV higher than the closed shell. The spins' order may differ in the larger supercell, where they weren't compared. No state with opposed spins and no net moment was sought.", "The defect's own relaxation in DD-RSH-CAM gained 0.00 eV at +1, 0.00 eV at 0, 0.01 eV at −1, 0.01 eV at −2 and 0.01 eV at −3.", "At a charge of −1 and −2 it has in effect become B on P's site beside a vacancy of B. No barrier to that change was calculated, so a plain vacancy may persist, with other levels. Only the nearest neighbours are listed, so longer bonds may be left out.", "Separate calculations, on this crystal or similar ones, suggest that, at a charge of 0, the vacancy may have a lower structure than this search found, in which an atom of another element has left its own site for the empty one. So the values that this is estimated to change most aren't given, and others may be off by some tenths of an eV. The other values and notes are for the structures that were found, which may persist behind a barrier that wasn't calculated."]}, "run_times": {"this_property": ["Our DFT code, r²SCAN DFPT permittivity and Born charges with their ground state (2 atoms, 7×7×7 k-mesh, 7×7×7 k-mesh for the density and further k-points of its own for the field's response): 9 s on 4 vCPUs (AMD EPYC).", "Our DFT code, RPA@r²SCAN dielectric matrix at one q-point with its ground state (2 atoms, 16 k-points, 210 empty bands, 150 eV screening cutoff): 2 s on 4 vCPUs (AMD EPYC).", "Our DFT code, DD-RSH-CAM single point (2 atoms, 9×9×9 k-mesh): 4 s on 16 vCPUs (AMD EPYC).", "Our DFT code, DD-RSH-CAM's screened stand-in single point with band energies (2 atoms, 9×9×9 k-mesh, bands at 3 k-points): 12 s on 16 vCPUs (AMD EPYC).", "Our DFT code, r²SCAN single point (2 atoms, 7×7×7 k-mesh): 2 s on 4 vCPUs (AMD EPYC).", "Our DFT code, HSE06 single point with band energies (2 atoms, 9×9×9 k-mesh, bands at 3 k-points): 10 s on 16 vCPUs (AMD EPYC).", "Our DFT code, r²SCAN single point with band energies (2 atoms, 9×9×9 k-mesh, bands at 4 k-points): 2 s on 4 vCPUs (AMD EPYC).", "Our DFT code, r²SCAN DFPT Γ-point phonons, permittivity and Born charges with their ground state (2 atoms, 7×7×7 k-mesh, 7×7×7 k-mesh for the density and further k-points of its own for the field's response): 4 s on 4 vCPUs (AMD EPYC).", "pydefect, finite-size charge corrections, 35 runs: 1 to 4 s each on 4 vCPUs, summing to 77 s.", "Our DFT code, r²SCAN relaxation of a supercell's atoms, to compare its spins, 2 runs (53 atoms, 1 k-point): 10 s (2 steps) and 33 s (spin-polarised, 4 steps) on 4 vCPUs (Intel Xeon).", "Our DFT code, DD-RSH-CAM single point of the perfect supercell for the step to the valence-band top (54 atoms, 1 k-point): 5 s on 16 vCPUs (Intel Xeon).", "Our DFT code, DD-RSH-CAM single point with band edges for the step to the valence-band top (2 atoms, 1,100 k-points): 5 s on 16 vCPUs (Intel Xeon).", "Our DFT code, DD-RSH-CAM single point of a supercell, to compare its spins, 3 runs (53 atoms, 1 k-point): from 18 s to 37 s (spin-polarised) on 4 vCPUs (Intel Xeon), summing to 89 s.", "Its runs, timed or not, include those on the perfect crystal, and the semilocal search for the defect's structures."]}}